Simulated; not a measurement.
{"formula": "ZnRe2O8", "space_group": "P-3m1", "property": "refractive index and optical absorption", "method": {"name": "r²SCAN+rVV10 by independent particles, moved to HSE06's gap, without excitons, local fields, phonons or spin–orbit coupling", "program": "dft", "known_error": "In our tests on 54 crystals with direct gaps over 1.2 eV, it missed the refractive index measured below the gap by 3% on average, while Abbe numbers were about a quarter too high, and absorption near the edge was often only half the measured."}, "notes": ["Local fields would lower the index and the absorption most for light polarised perpendicular to its layers. In our tests on four layered semiconductors, that index less the one within the layers was 0.2 to 0.6 too high, so a large birefringence may be half the real one, and a small one many times too small or of the wrong sign. If p, d or f levels of Re form a band edge, spin–orbit coupling mixes them, which can brighten a weak or forbidden transition, though not one that parity forbids.", "The onsets share the error of HSE06's gap. In our tests on 35 oxides of early transition metals to which it gave over 4 eV, HSE06's gap was always wider than the measured one, mostly an edge of absorption, by 1.0 eV on average.", "The remaining notes are on the crystal's structure and ground state.", "The gap in r²SCAN+rVV10 is typically 20 to 30% too narrow, by our tests."], "structure": {"cell": {"a": 5.714, "c": 6.002}, "sites": [["Zn", "1a", 0, 0, 0], ["Re", "2d", "1/3", "2/3", 0.2905], ["O", "2d", "1/3", "2/3", 0.5757], ["O", "6i", 0.1682, 0.8318, 0.1962]], "relaxed_in": "r²SCAN+rVV10", "starting_structure": "a calculated one from the Materials Project"}, "values": {"refractive_index_at_long_wavelengths": 1.94, "electronic_permittivity": 3.76, "refractive_index_at_589_nm": 1.98, "refractive_index_at_589_nm_by_polarisation": {"across c": 1.98, "along c": 1.99}, "birefringence_at_long_wavelengths": 0.009, "birefringence_at_589_nm": 0.009, "abbe_number": 30, "onset_of_direct_absorption_at_1_per_μm_eV": 5.65, "onset_above_band_gap_eV": 0.07, "onset_of_direct_absorption_at_10_per_μm_eV": 5.72, "direct_absorption_at_589_nm_per_μm": 0, "efficiency_of_an_ideal_solar_cell_0.5_μm_thick_by_direct_absorption_percent": 0.0}, "ground_state": {"method": "r²SCAN+rVV10", "program": "dft", "energy_above_hull_meV_per_atom": 0, "magnetic_order": "none"}, "notes_on_the_results": {"notes": ["Every transition is moved up by 1.13 eV, which makes the least direct gap 5.65 eV, as in HSE06. The band gap in HSE06 is 5.58 eV, and without phonons nothing is absorbed between the two.", "The transition across r²SCAN+rVV10's least direct gap, at L, is weak: its Kane energy 2|p|²/m is 0.78 eV, as a mean over polarisations (1.2 across c and 0.00 along c). The first transition at that point whose mean Kane energy is 1 eV or more lies 0.45 eV higher. But absorption is strong just above that gap, so the transition across the least direct gap doesn't describe the edge.", "The polarisations' onsets lie close together: their spread, from where one reaches 1 per μm to where all do, is 0.05 eV.", "Up to 13 eV, the mean ε₂, smoothed, has peaks of 9.4 at 6.3 eV, 8.9 at 8.3 eV, 2.5 at 10.4 eV and 3.5 at 11.4 eV.", "The remaining notes are on the crystal's structure and ground state.", "The crystal's relaxation began in space group P-3 with 11 atoms in the primitive cell, and ended within 0.03 Å of the higher symmetry of space group P-3m1."]}, "run_times": {"this_property": ["HSE06 single point with band energies (11 atoms, 36 k-points, bands at 4 k-points): 12 s on 16 vCPUs (AMD EPYC).", "r²SCAN+rVV10 single point with independent-particle optics, 2 runs (11 atoms, 5×5×5 k-mesh): 17 s (1 k-point for the optics, 33 empty bands) and 5.1 min (46 empty bands) on 4 vCPUs (AMD EPYC).", "Together these used 25 vCPU-minutes."]}}